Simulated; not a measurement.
{"formula": "Hf4C2SbP", "space_group": "P-6m2", "property": "Mössbauer parameters", "of": {"nucleus": "121Sb"}, "method": {"name": "r²SCAN", "program": "dft", "known_error": "In our tests its isomer shifts missed 16 measured ones by 0.5 mm/s on average, and its quadrupole couplings missed 83 measured ones of various elements, three of them Sb's, by 10% in the median."}, "notes": ["The parameters are for atoms at rest. Velocities are for the γ ray of 37.13 keV. The coupling is eQVzz, for the ground level's tabulated quadrupole moment Q of −543 mb (Stone, IAEA, INDC(NDS)-0833, 2021).", "The isomer shift is against InSb, from the density at the nucleus by a straight line that is fitted to the measured shifts of 16 sites. In our tests that line put InSb itself at +0.47 mm/s, and not at zero. How well it ranks similar crystals hasn't been tested.", "Spin–orbit coupling is left out, which can move the gradients at and beside Hf and Sb. In our tests it moved some heavy elements' by next to nothing, and Bi's in Bi₂Se₃ by over half."], "values": {"sites": {"Sb": {"isomer_shift_mm_per_s": 0.51, "quadrupole_coupling_mm_per_s": 8.61, "Vzz_1e21_V_per_m2": -19.6, "asymmetry": 0, "Vzz_axis": "along c"}}}, "structure": {"cell": {"a": 3.409, "c": 12.893}, "sites": [["Hf", "2g", 0, 0, 0.3644], ["Hf", "2h", "1/3", "2/3", 0.1741], ["C", "2i", "2/3", "1/3", 0.2668], ["Sb", "1a", 0, 0, 0], ["P", "1d", "1/3", "2/3", 0.5]], "relaxed_in": "r²SCAN", "starting_structure": "a calculated one from the Open Quantum Materials Database"}, "ground_state": {"method": "r²SCAN", "program": "dft", "energy_above_hull_meV_per_atom": 62, "magnetic_order": "none"}, "notes_on_the_results": {"notes": ["By Löwdin's projections, Sb's valence shell holds 1.55 s and 3.54 p electrons, of which the p orbital along the axis of Vzz holds 1.32 electrons, and the two across it 1.11 each on average. These counts move charge from anions to cations, so they compare only between sites with like neighbours, and to about 0.03 electron. In our tests such counts followed large changes of a gradient, but not always those of about 10%. In a few test crystals an s electron was worth about −19 mm/s of shift, and a p electron +1."]}, "run_times": {"this_property": ["r²SCAN single point with electric field gradients (8 atoms, 4,032 k-points): 24 s on 16 vCPUs (AMD EPYC).", "r²SCAN single point with electric field gradients (8 atoms, 1,805 k-points): 49 s on 4 vCPUs (AMD EPYC).", "r²SCAN single point (8 atoms, 900 k-points): 49 s on 4 vCPUs (AMD EPYC).", "Together these used 13 vCPU-minutes."]}}